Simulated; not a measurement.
{"formula": "Fr2H2Po", "space_group": "C2/c", "property": "effective masses", "method": {"name": "r²SCAN+rVV10 without spin–orbit coupling or phonons, as the bare bands' conductivity masses, averaged over each edge's carriers at 300 K", "program": "The DFT code and BoltzTraP2 26.3.1", "known_error": "Without spin–orbit coupling, masses in compounds of Tl, Pb, Bi, Po or At can be far off, and in our tests on two lead chalcogenides were about four times the measured ones or more."}, "notes": ["A carrier's mass is the harmonic mean over directions.", "The distance to the next band is the least at one k-point, among the states within 0.1 eV of the edge.", "Spin–orbit coupling on its heavy atoms can change the masses markedly.", "Coordinates of k are in the reciprocal axes of the conventional cell.", "The remaining notes are on the crystal's structure and ground state.", "Nearly all the compounds of Fr and Po from which the hull is built are copies of like elements' compounds, so a missing competing phase is likelier than usual.", "Without spin–orbit coupling, the gap in r²SCAN+rVV10 of a compound of Pb, Bi or Po can be far wider than the real one, as it is in PbTe and Bi₂Te₃.", "With spin–orbit coupling a gap in r²SCAN+rVV10 is usually too narrow, so it needn't be nearer the real one than the gap without."], "structure": {"cell": {"a": 11.374, "b": 6.418, "c": 11.137, "beta": 110.65}, "sites": [["Fr", "8f", 0.1279, 0.2313, 0.128], ["H", "8f", 0.225, 0.2899, 0.4849], ["Po", "4e", 0, 0.7271, 0.25]], "relaxed_in": "r²SCAN+rVV10", "starting_structure": "a guess, made by putting other elements into another crystal's structure, with its cell estimated from like compounds, by learned potentials and a fit to DFT's volumes"}, "values": {"electron_mass_mₑ": 1.3, "electron_masses_by_direction_mₑ": {"at 18° from c": 0.82, "at 18° from the normal to the bc plane": 1.7, "along b": 1.7}, "electron_density_of_states_mass_mₑ": 1.8, "effective_density_of_conduction_states_at_300_K_per_cm3": 5.9e+19, "conduction_bottom_at": "Γ", "distance_to_the_next_conduction_band_eV": 0.59, "hole_mass_mₑ": 2.4, "hole_masses_by_direction_mₑ": {"at 13° from [10−1]": 2.0, "along b": 2.5, "at 14° from [101]": 2.6}, "hole_density_of_states_mass_mₑ": 8.1, "effective_density_of_valence_states_at_300_K_per_cm3": 5.8e+20, "valence_top_at": "zone-boundary point k = (0.5, 0.5, −0.5)", "distance_to_the_next_valence_band_eV": 0.0}, "ground_state": {"method": "r²SCAN+rVV10", "program": "dft", "energy_above_hull_meV_per_atom": 0, "magnetic_order": "none"}, "run_times": {"this_property": ["r²SCAN+rVV10 single point with band energies, 6 runs (10 atoms, 24 k-points): from 16 s (bands at 50 k-points) to 69 s (bands at 320 k-points) on 16 vCPUs (Intel Xeon), summing to 3.9 min.", "BoltzTraP2, band interpolation and Boltzmann transport (10 atoms, 8 bands, 630 irreducible k-points): 27 s on 4 vCPUs (AMD EPYC).", "Together these used 64 vCPU-minutes."]}}